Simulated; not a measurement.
{"formula": "Na2Zn(OH)4", "space_group": "P2_1/c", "property": "relaxed structure and formation energy", "method": {"name": "r²SCAN", "program": "dft", "known_error": "On oxides and halides in our tests, it missed measured formation enthalpies by 0.07 eV per atom and volumes by 1% on average. Its competing phases and elements may have used any of our builds. Put on one zero, their energies agreed within 0.13 meV per atom in nine of ten, but about one magnetic run in fifty ended in another state."}, "notes": ["The hull is built from a list of measured and predicted phases of these elements, in the same method. Most of those were relaxed by a learned potential and then loosely by DFT, which in a few left the potential's cell as it was.", "The formation energy leaves out zero-point energy, which matters with so much hydrogen.", "A label such as Na1 counts that element's sites, in the structure's order.", "The formation energy is relative to bcc Na, hcp Zn, O₂ molecules and H₂ molecules.", "Our list of phases has no other structure of this formula, so none was compared.", "The gap in r²SCAN is typically 20 to 30% too narrow, by our tests."], "caution": "Some of these results are doubtful; see the notes after them.", "structure": {"cell": {"a": 7.775, "b": 6.411, "c": 10.917, "beta": 129.75}, "sites": [["Na", "4e", 0.0084, 0.0607, 0.2825], ["Na", "4e", 0.4852, 0.75, 0.9932], ["Zn", "4e", 0.1845, 0.246, 0.6319], ["O", "4e", 0.1291, 0.7338, 0.9456], ["O", "4e", 0.182, 0.174, 0.9603], ["O", "4e", 0.3283, 0.0228, 0.2895], ["O", "4e", 0.3259, -0.0076, 0.7593], ["H", "4e", 0.2092, 0.6724, 0.0503], ["H", "4e", 0.1827, 0.0233, 0.973], ["H", "4e", 0.2673, 0.602, 0.7253], ["H", "4e", 0.4526, 0.5283, 0.2628]], "relaxed_in": "r²SCAN", "before_relaxation": {"source": "a measured one from the Crystallography Open Database", "space_group": "P2_1/c", "cell": {"a": 7.959, "b": 6.534, "c": 11.236, "beta": 130.99}, "sites": [["Na", "4e", 0.0114, 0.0636, 0.2872], ["Na", "4e", 0.4824, 0.7478, 0.991], ["Zn", "4e", 0.1853, 0.2493, 0.638], ["O", "4e", 0.1241, 0.7378, 0.9407], ["O", "4e", 0.1942, 0.1858, 0.9747], ["O", "4e", 0.3209, 0.0229, 0.2915], ["O", "4e", 0.3235, 0.0033, 0.7687], ["H", "4e", 0.193, 0.698, 0.023], ["H", "4e", 0.196, 0.062, 0.977], ["H", "4e", 0.281, 0.571, 0.752], ["H", "4e", 0.429, 0.531, 0.278]]}}, "values": {"formation_energy_eV_per_atom": -1.396, "energy_above_hull_meV_per_atom": 0, "cohesive_energy_eV_per_atom": 3.61, "band_gap_eV": 3.95, "gap_is_direct": true, "least_direct_gap_eV": 3.95, "density_g_per_cm3": 2.85, "volume_Å3_per_atom": 9.51, "magnetic_order": "none", "dimensions_of_bonding": 3, "is_polar": false, "nearest_neighbours_Å": {"O–H": 0.97, "Zn–O": 1.93, "Na–O": 2.27}, "neighbours": {"Na1": "6 O at 2.27 to 2.54 Å [NaO₆ octahedron, uneven bonds, angles 70 to 105°]", "Na2": "6 O at 2.33 to 2.67 Å [NaO₆ octahedron, uneven bonds, angles 77 to 104°]", "Zn": "4 O at 1.93 to 2.01 Å [ZnO₄ tetrahedron, angles 104 to 124°]", "O1, O2, O3 and O4": "1 H at 0.97 to 0.98 Å, 1 Zn at 1.93 to 2.01 Å and 3 Na at 2.27 to 2.67 Å", "H1 and H4": "1 O at 0.97 Å, facing 1 O at 2.12 Å (O–H···O 164 to 169°)", "H2": "1 O at 0.98 Å, facing 1 O at 1.88 Å (O–H···O 167°)", "H3": "1 O at 0.97 Å, facing 1 O at 2.53 Å (O–H···O 139°)"}, "shortest_distances_of_other_pairs_Å": {"Na–Zn": 2.96, "Na–Na": 3.21, "Zn–Zn": 3.99}, "lowest_mixture_of_other_formulas": [{"formula": "NaZn(OH)3", "space_group": "P4_2bc", "share_of_atoms": 0.727, "formation_energy_eV_per_atom": -1.37, "structure_is_from": "the Materials Project"}, {"formula": "NaOH", "space_group": "Pbcm", "share_of_atoms": 0.273, "formation_energy_eV_per_atom": -1.439, "structure_is_from": "the Materials Project"}], "energy_above_that_mixture_meV_per_atom": -7}, "measured": ["Measured at an unlisted temperature: a = 7.959 Å, b = 6.534 Å, c = 11.236 Å and β = 130.99° (Stahl et al., Zeitschrift für anorganische und allgemeine Chemie 625, 48, 1999; COD 1521979). The relaxed volume is 5.1% smaller. In the measured cell, the relaxed fractional coordinates put every atom but H within 0.15 Å of its measured place, and every H within 0.33 Å. A measured place of H is often rough, above all where it was found with X-rays, which hardly see H and put it too near the atom that it is bonded to."], "notes_on_the_results": {"notes": ["DFT reaches this structure both by itself and after a learned potential has taken the relaxation's first steps. No distortion of lower symmetry was looked for, except any that an order of spins or orbitals brings, so the crystal may be unstable against one.", "Its volume ends 5% smaller than in the measured structure from which it began, which is beyond the usual error.", "Through its 6 O, Na1 shares edges with 6 Na and 2 Zn, and corners with 2 Zn. Through its 6 O, Na2 shares edges with 6 Na and 1 Zn, and corners with 4 Zn. Through its 4 O, Zn shares edges with 3 Na, and corners with 6 Na.", "The relaxed crystal is itself among the listed phases, one from the Materials Project, and the Materials Project or the COD lists a sample in its space group.", "No moments survive from a start with parallel spins.", "The band gap is direct, at Γ. The valence bands are as high at a point near k = (0, 0.25, 0), to within 0.01 eV. Here k is in the reciprocal axes of the conventional cell."]}, "run_times": {"relaxation_and_ground_state": ["The learned potential PET-MAD, first guess at the structure, which DFT may not use (44 atoms): 13 s on 4 vCPUs (Intel Xeon).", "r²SCAN single point, 3 runs (44 atoms): from 10 s (24 k-points, spin-polarised) to 15 s (90 k-points) on 16 vCPUs (AMD EPYC), summing to 35 s.", "r²SCAN relaxation, 2 runs (44 atoms): 15 s (24 k-points, 6 steps) and 15 s (18 k-points, 7 steps) on 16 vCPUs (AMD EPYC).", "r²SCAN single point with band energies, 2 runs (44 atoms, 24 k-points): 11 s (bands at 14 k-points) and 15 s (bands at 47 k-points) on 16 vCPUs (AMD EPYC).", "Together these used 25 vCPU-minutes."]}}